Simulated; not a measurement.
{"formula": "BeGeAsP", "space_group": "I2_12_12_1", "property": "piezoelectric response", "method": {"name": "r²SCAN, from the Berry phases and stresses of strained cells, the Born charges and the vibrations at Γ, at 0 K", "program": "dft", "known_error": "In our tests of r²SCAN on three crystals like wurtzite, d₃₃ was 2 to 20% from the measured one, and a soft crystal's coefficients, or those whose electrons' and atoms' parts largely cancel, can be much further off."}, "notes": ["The coefficients are the independent ones of one domain, in Voigt's notation, with x along a and y in the plane of a and b. e is for a held strain, and d for a free crystal."], "caution": "Some of these results are doubtful; see the notes after them.", "values": {"largest_longitudinal_e_C_per_m2": 0.16, "largest_longitudinal_d_pC_per_N": 1.1, "largest_shear_d_pC_per_N": 1.9, "size_of_hydrostatic_d_pC_per_N": 0.0, "largest_longitudinal_g_mV_m_per_N": 10.4, "largest_thickness_coupling_k2_percent": 0.1, "largest_shear_thickness_coupling_k2_percent": 0.3, "largest_clamped_film_e31f_C_per_m2": 0.15, "largest_harvesting_figure_GPa": 0.2, "e_C_per_m2": {"e14": 0.14, "e25": 0.15, "e36": 0.14}, "d_pC_per_N": {"d14": 1.8, "d25": 1.9, "d36": 1.7}, "elastic_constants_GPa": {"C11": 148, "C12": 53.0, "C13": 51.4, "C22": 147, "C23": 50.6, "C33": 151, "C44": 77.0, "C55": 77.2, "C66": 78.5}}, "structure": {"cell": {"a": 5.284, "b": 5.297, "c": 10.628}, "sites": [["Be", "4c", 0, 0.25, 0.1184], ["Ge", "4c", 0, 0.25, 0.6221], ["As", "4a", 0.2182, 0, 0.25], ["P", "4b", 0.25, 0.4777, 0]], "relaxed_in": "r²SCAN", "starting_structure": "a calculated one from the Open Quantum Materials Database"}, "ground_state": {"method": "r²SCAN", "program": "dft", "energy_above_hull_meV_per_atom": 8, "magnetic_order": "none"}, "notes_on_the_results": {"notes": ["The longitudinal e is largest in size along (x, y, z) = (0.58, 0.58, 0.58), at +0.16 C/m². Of that, +0.57 comes from the electrons with the atoms held, and −0.41 from the atoms' shifts.", "A plate's most nearly longitudinal thickness vibration has a coupling k² of up to 0.1%, with the plate's normal along (x, y, z) = (0.58, 0.58, 0.58). Along it, the static permittivity with the cell held is 11.5, and the stiffness against stretching is 187 GPa. A shear thickness vibration's k² is up to 0.3%, with the normal along (x, y, z) = (0.71, 0.71, 0.00). Its motion is along (x, y, z) = (0.00, 0.00, 1.00), with an e of 0.14 C/m² in size and a stiffness at zero field of 77.1 GPa. The static permittivity along that normal is 11.4.", "In a film that its substrate holds in the plane, the transverse coefficient e₃₁,f, which is the charge on its faces for a stretch in the plane, is up to 0.15 C/m² in size, with the film's normal along b. With that normal, e₃₁,f is −0.15 C/m² for a stretch along (x, y, z) = (0.71, 0.00, −0.71), against +0.15 for one across that. Of the −0.15, −0.49 comes from the electrons with the atoms held, and +0.34 from the atoms' shifts. The harvesting figure e₃₁,f²/ε is up to 0.2 GPa, with the normal along b, where the film's relative permittivity is 11.3.", "In size, the largest longitudinal d is 1.1 pC/N, along (x, y, z) = (0.58, 0.58, 0.58). The largest voltage coefficient g of a plate with electrodes on its faces, which is d over the free crystal's permittivity, both along its normal, is 10.4 mV m/N, along (x, y, z) = (0.58, 0.58, 0.58). The largest shear coefficient of any cut is 1.9 pC/N in size, with the field along b, and the shear in the plane normal to the field. The crystal isn't polar, so an equal pressure on all sides gives no polarisation.", "The electrons' and the atoms' parts largely cancel, so e and the figures that follow from it are rough.", "The remaining notes are on the crystal's structure and ground state.", "At its size, the gap in r²SCAN is typically 20 to 40% too narrow, by our tests, and can be under half the real one."]}, "run_times": {"this_property": ["r²SCAN DFPT Γ-point phonons, permittivity and Born charges with their ground state (8 atoms, 144 k-points, 9×9×9 k-mesh for the density and further k-points of its own for the field's response): 45 s on 16 vCPUs (AMD EPYC).", "r²SCAN single point with Berry-phase polarisation, 7 runs (8 atoms, 7×7×7 k-mesh): 22 to 35 s each on 4 vCPUs (AMD EPYC), summing to 3.4 min.", "Together these used 26 vCPU-minutes."]}}